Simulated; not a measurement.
{"formula": "Hf2Co3Ga4", "space_group": "Fmmm", "property": "Bader charges", "method": {"name": "r²SCAN, with Bader's analysis of the density", "program": "our DFT code", "known_error": "In our tests on over 100 crystals, our DFT code's and VASP's mean charges of an element differed by 0.01 e in the median, and by about 0.3 e at most, in perchlorates, where our DFT code's match a calculation with all the electrons."}, "notes": ["Sites are numbered by element in the order of the structure's list, and are given only where an element's atoms differ by 0.05 e or more.", "A Bader charge is not an oxidation state: in a salt it's usually smaller, and in an alloy it also counts how the atoms share the space.", "Our own script averages the atoms' charges, and gives any maximum of the density on a bond between two like atoms of a non-metal or metalloid to those atoms.", "Electrons between the atoms, as in an electride, count as an atom's unless the density has a maximum there.", "The values leave out spin–orbit coupling.", "The remaining notes are on the crystal's structure and ground state.", "r²SCAN puts the magnetic metals Cr, Fe and Co too low in energy beside many of their compounds, so one that has been made can seem unstable, most of all where that element is among its competing phases.", "r²SCAN can give a metal moments that are too large, or that the real one lacks, and can choose the wrong order."], "caution": "The crystal's structure or ground state is in some doubt; see the notes after the results.", "values": {"mean_charges_e": {"Hf": 1.48, "Co": -0.61, "Ga": -0.28}, "charges_of_unlike_sites_e": {"Co1": -0.57, "Co2": -0.63}, "mean_basin_volumes_Å3": {"Hf": 14.3, "Co": 13.0, "Ga": 15.7}}, "structure": {"cell": {"a": 5.031, "b": 8.615, "c": 12.047}, "sites": [["Hf", "8i", 0, 0, 0.3794], ["Co", "4a", 0, 0, 0], ["Co", "8e", 0.25, 0.25, 0], ["Ga", "16m", 0, 0.1652, 0.1633]], "relaxed_in": "r²SCAN", "starting_structure": "a calculated one from the Alexandria database"}, "ground_state": {"method": "r²SCAN", "program": "our DFT code", "energy_above_hull_meV_per_atom": 113, "magnetic_order": "antiferromagnetic"}, "notes_on_the_results": {"notes": ["The remaining notes are on the crystal's structure and ground state.", "In its magnetic order, a distortion shifts atoms by up to 0.02 Å, which is averaged out in the structure that is given."]}, "run_times": {"this_property": ["Our DFT code, r²SCAN single point with Bader charges (36 atoms, 192 k-points, spin-polarised): 41 min on 16 vCPUs (AMD EPYC)."]}}